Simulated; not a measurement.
{"formula": "Na4FeCl6F", "space_group": "F-43m", "property": "relaxed structure and formation energy", "method": {"name": "r²SCAN+U+rVV10 (U = 2.5 eV on Fe)", "program": "dft", "known_error": "On oxides and halides with a U in our tests, it missed measured formation enthalpies by 0.03 eV per atom and volumes by 2% on average. Its competing phases and elements may have used any of our builds. Put on one zero, their energies agreed within 0.13 meV per atom in nine of ten, but about one magnetic run in fifty ended in another state."}, "notes": ["A learned potential took the relaxation's first steps, and DFT finished it. No distortion of lower symmetry was looked for, except any that an order of spins or orbitals brings, so the crystal may be unstable against one.", "The hull is built from a list of measured and predicted phases of these elements, in the same method. Most of those were relaxed by a learned potential and then loosely by DFT, which in a few left the potential's cell as it was.", "The energies of the metals with a U, and of O₂, F₂ and Cl₂, each have a shift that is fitted to measured formation enthalpies.", "In our tests on fluorides of Cr and Co, the method favoured the metal's higher valence by about 0.2 eV per metal atom, which bears on the energy above the hull.", "The formation energy is relative to bcc Na, Fe's fitted energy, Cl₂'s fitted energy and F₂'s fitted energy.", "Our list of phases has no other structure of this formula, so none was compared.", "Its gap is called direct or indirect in the zone of the magnetic cell, which is twice as large as the crystal's primitive cell and folds its bands.", "In our tests on five chlorides and bromides, the gap in r²SCAN with a U was up to 1.5 eV too narrow. We have tested no fluoride, whose gap may be several eV too narrow.", "r²SCAN+U+rVV10 can choose the wrong magnetic order, or give one to a crystal that really has none."], "structure": {"cell": {"a": 11}, "sites": [["Na", "16e", 0.3619, 0.3619, 0.3619], ["Fe", "4a", 0, 0, 0], ["Cl", "24f", 0.2189, 0, 0], ["F", "4c", 0.25, 0.25, 0.25]], "relaxed_in": "r²SCAN+U+rVV10 (U = 2.5 eV on Fe)", "before_relaxation": {"source": "a calculated one, made by putting other elements into a structure from the Materials Project or the Crystallography Open Database and relaxing it with the learned potential PET-OMat", "space_group": "F-43m", "cell": {"a": 11.19}, "sites": [["Na", "16e", 0.3622, 0.3622, 0.3622], ["Fe", "4a", 0, 0, 0], ["Cl", "24f", 0.2167, 0, 0], ["F", "4c", 0.25, 0.25, 0.25]]}}, "values": {"formation_energy_eV_per_atom": -1.766, "energy_above_hull_meV_per_atom": 155, "band_gap_eV": 2.42, "gap_is_direct": true, "least_direct_gap_eV": 2.42, "density_g_per_cm3": 1.89, "volume_Å3_per_atom": 27.73, "magnetic_order": "antiferromagnetic", "kind_of_order_is_decided_in_this_method": true, "net_moment_μB_per_formula_unit": 0.0, "dimensions_of_bonding": 3, "is_polar": false, "nearest_neighbours_Å": {"Na–F": 2.13, "Fe–Cl": 2.41}, "neighbours": {"Na": "1 F at 2.13 Å and 3 Cl at 2.66 Å [NaFCl₃ tetrahedron]", "Fe": "6 Cl at 2.41 Å [FeCl₆ octahedron]", "Cl": "1 Fe at 2.41 Å and 2 Na at 2.66 Å", "F": "4 Na at 2.13 Å"}, "shortest_distances_of_other_pairs_Å": {"Na–Na": 3.48}, "lowest_mixture_of_other_formulas": [{"formula": "NaCl", "space_group": "Fm-3m", "share_of_atoms": 0.667, "formation_energy_eV_per_atom": -2.091, "structure_is_from": "the Materials Project"}, {"formula": "FeCl3", "space_group": "R-3", "share_of_atoms": 0.222, "formation_energy_eV_per_atom": -1.054, "structure_is_from": "the Materials Project"}, {"formula": "FeF3", "space_group": "R-3c", "share_of_atoms": 0.111, "formation_energy_eV_per_atom": -2.635, "structure_is_from": "the Materials Project"}], "energy_above_that_mixture_meV_per_atom": 155}, "notes_on_the_results": {"notes": ["Through its 3 Cl and 1 F, Na shares corners with 6 Na (Na–F/Cl–Na 108 to 109°) and 3 Fe. Through its 6 Cl, Fe shares corners with 12 Na.", "Occupations of the d shells' natural orbitals, out of 1 for each spin, with U = 2.5 eV on Fe: Fe, majority 1.00 × 5 and minority 0.32 × 2, 0.07 × 3."]}, "run_times": {"relaxation_and_ground_state": ["r²SCAN+U+rVV10 single point, 8 runs (spin-polarised): from 9 s (12 atoms, 3×3×3 k-mesh, light settings) to 45 s (12 atoms, 128 k-points) on 4 vCPUs (Intel Xeon), summing to 3.3 min.", "r²SCAN+U+rVV10 single point (24 atoms, 64 k-points, spin-polarised): 15 s on 16 vCPUs (AMD EPYC).", "r²SCAN+U+rVV10 relaxation (12 atoms, 3×3×3 k-mesh, spin-polarised, 5 steps): 26 s on 4 vCPUs (Intel Xeon).", "r²SCAN+U+rVV10 single point (12 atoms, 3×3×3 k-mesh, light settings): 22 s on 4 vCPUs (Intel Xeon).", "r²SCAN+U+rVV10 single point with band energies, 2 runs (24 atoms, 64 k-points, spin-polarised): 23 s (bands at 12 k-points) and 31 s (bands at 29 k-points) on 16 vCPUs (AMD EPYC).", "Together these used 35 vCPU-minutes."]}}